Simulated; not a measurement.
{"step": "Co(cyclo[CCHCHCHCH])* → Co* + cyclo[CCHCHCHCH]*", "face": "CoAl(110)", "about": "Part of a network of reactions for the thermal atomic layer deposition of CoAl on itself. The slab was cut from the crystal at rev-vdW-DF2's lattice (a = 2.839 Å), and is 6.2 Å thick, with its lowest 50% of atoms held and Al and Co outermost. It's the face that NiAl and RhAl have lowest in rev-vdW-DF2, and its surface energy is 5% above that of CoAl's own lowest, (210), at the middle of the film's range of chemical potentials. In rev-vdW-DF2's tests of this slab with Cl, CO and an adatom, a finer k-mesh than the energies' moved an energy of adsorption by up to 0.02 eV (0.8%), a wider cell (where the site was the same) by 0.006 eV (0.3%), and more held layers by 0.04 eV (1.9%), where the percentages are of those energies' mean size. The clean slab has no moment in rev-vdW-DF2, but r²SCAN+rVV10 has a magnetic state that is 41 meV an atom lower, which isn't used.", "method": "Plane-wave PAW DFT in our DFT code. rev-vdW-DF2 made the structures and vibrations, from starts that learned potentials proposed, and r²SCAN+rVV10, optB88-vdW and RPBE are single points on those structures. optB88-vdW is close kin to rev-vdW-DF2, so their agreement shows little, and RPBE has no dispersion, so it binds large fragments too weakly. A star marks what is adsorbed. Each fragment is alone in its cell on a clean face, where a film that grows is crowded and rough. Energies are electronic, with no zero-point energy unless they say so. The slab is Al32Co32, with its lowest 32 atoms held, in a cell of 0.91 nm² by 25 Å, with a dipole correction. Its k-mesh is 2×2 shifted for structures and 3×3 shifted for energies, which are extrapolated from a Gaussian smearing of 0.2 eV. Each energy had a search for lower electronic states. rev-vdW-DF2's also tested for a magnet, and the other methods have spin only where it found one. Wavenumbers are with the slab held still, so by the reduced mass the stretch of a bond to one of its atoms is too low, by up to about half where that atom is much the lighter. Reactants and products are each at their lowest found, and apart, from runs that aren't among those timed here. Atoms count as bonded within 1.22 times the sum of their covalent radii plus 0.1 Å, and hollows of different stacking aren't told apart.", "search": "The learned potential PET-MAD began 32 scans, and refined the lowest, which it also tried at 24 other places. Another learned potential climbed from 32 copies of the lowest tops. DFT tried 3 of the lowest paths, and a lower one may exist. Moves between sites and conformers are taken to be faster than the step. One calculator jumped between all these structures, which is the likely cause of any warning on its trajectory's energy.", "known_errors": ["Against 15 barriers of small molecules on Ru, Rh, Ir and NiAl, derived from measurements (three are those of functionals that match molecular beams, one of them RPBE), the mean absolute error was 0.41 eV (46% of the mean size) in rev-vdW-DF2, 0.50 (55%) in r²SCAN+rVV10, 0.35 (39%) in optB88-vdW and 0.16 (18%) in RPBE. On average rev-vdW-DF2 put the 7 from the gas 0.56 eV (77%) too low, the 5 splittings on the surface 0.29 eV (31%) too low and the 3 recombinations 0.28 eV (22%) too high. In rev-vdW-DF2, 29 differences between them of over 0.2 eV (0.87 on average) were 58% off, and 86% had the right sign. So rev-vdW-DF2 missed our pass mark (0.2 eV and 25%, with differences under 50% off and 85% right in sign). RPBE met it. Trends between faces are barely tested. No measured case had a halogen, a precursor or a large ligand, or was on Mo or a silicide.", "In all 26 whole reactions that were checked against tabulated enthalpies (of metal halides, carbonyls and RuO₄), all four methods put the way from the gaseous precursor to the film too far uphill, by a mean 1.6 to 1.9 eV a molecule (47% to 57% of the mean size). Their spread doesn't show this error, and how it's shared among the steps is unknown.", "A random 162 steps were searched again on PET-MAD alone, about three times as hard and from another seed. In rev-vdW-DF2 its top was over 0.1 eV lower (about 14% of a typical barrier) in 24, and that much higher in 11. Only 10 of the lower ones were converged saddles that lead to the products, and those were at most 0.5 eV lower.", "As a test of the program alone, VASP made r²SCAN+rVV10 single points on the same structures for 1099 steps of smaller fragments without spin. Its barriers differed from our DFT code's by a mean 0.004 eV (0.6% of their mean size), and by at most 0.03."], "outcome": "The top is a saddle that was converged on DFT's forces, with a negative curvature along its mode. DFT relaxations from its two sides gave the structures before and after it. Those could stop at 0.05 eV/Å, so either may be a shelf and no true minimum.", "top_above_the_reactants_eV": {"rev-vdW-DF2": 0.78, "optB88-vdW": 0.71, "RPBE": 0.83}, "reaction_energy_eV": {"rev-vdW-DF2": 0.59, "optB88-vdW": 0.52, "RPBE": 0.69, "signs": "agree"}, "rates": {"about": "By transition-state theory, at kT/h over the highest in free energy of the top and the two sides, with no tunnelling, diffusion or count of equivalent paths. Where two fragments meet, a constant is per site, and is to be multiplied by both coverages. The adsorbate's atoms vibrate harmonically on a rigid slab, with imaginary modes and those under 50 cm⁻¹ raised to that, which understates the entropy of what is loosely bound.", "°C": [200, 300, 400], "forward": {"rev-vdW-DF2_zero_point_change_to_the_top_eV": -0.07, "rev-vdW-DF2_prefactor_over_the_top_at_300_°C_per_s": "9.8e+12", "log10_rate_constant_per_s": {"rev-vdW-DF2": [5.4, 6.8, 7.7], "r²SCAN+rVV10": [1.8, 3.8, 5.2], "optB88-vdW": [6.2, 7.4, 8.3], "RPBE": [4.8, 6.3, 7.4], "range": [4.4, 3.6, 3.1], "range_without_RPBE": [4.4, 3.6, 3.1]}}, "backward": {"rev-vdW-DF2_zero_point_change_to_the_top_eV": -0.01, "rev-vdW-DF2_prefactor_over_the_top_at_300_°C_per_s": "4.2e+12", "log10_rate_constant_per_s": {"rev-vdW-DF2": [10.7, 11.1, 11.3], "r²SCAN+rVV10": [11.2, 11.5, 11.7], "optB88-vdW": [10.7, 11.1, 11.3], "RPBE": [11.2, 11.5, 11.7], "range": [0.5, 0.4, 0.4], "range_without_RPBE": [0.5, 0.4, 0.4]}}}, "in_rev-vdW-DF2": {"apart": {"Co(cyclo[CCHCHCHCH])*": "Co to 2 Al and 2 Co; C to 1 Co", "Co*": "Co to 2 Al and 2 Co", "cyclo[CCHCHCHCH]*": "C to 1 Al and 2 Co; C to 1 Co (×2)"}, "along_the_path": {"before": {"eV_against_the_top_on_the_structures_mesh": -0.79, "parting_Co1–C2_Å": 1.84, "bonded": "Co to 2 Al and 2 Co; C to 1 Al; C to 1 Co (×4)"}, "top": {"eV_against_the_top_on_the_structures_mesh": 0.0, "parting_Co1–C2_Å": 2.81, "bonded": "Co to 2 Al and 2 Co; C to 1 Al; C to 1 Co (×2)"}, "after": {"eV_against_the_top_on_the_structures_mesh": -0.07, "parting_Co1–C2_Å": 3.48, "bonded": "Co to 2 Al and 2 Co; C to 1 Al and 2 Co; C to 1 Co (×2)"}}, "at_the_top": {"bonds_to_the_slab_Å": {"Co1–Co(s)": [2.25, 2.25], "Co1–Al(s)": [2.37, 2.76], "C2–Al(s)": [2.02], "C3–Co(s)": [2.09], "C9–Co(s)": [2.09]}, "own_bonds_Å": {"C2–C3": 1.46, "C3–C5": 1.46, "C5–C7": 1.38, "C2–C9": 1.46, "C7–C9": 1.46}, "bader_charge_e": -1.24, "bader_charges_e": {"Co1": -0.16, "C2": -0.7, "C3": -0.16, "C5": -0.1, "C7": -0.1, "C9": -0.16}, "work_function_eV": {"clean": 5.0, "with_it": 4.38}, "d_band_centre_of_the_bonded_atoms_when_clean_eV": -0.72, "moment_of_the_cell_μB": 4.53, "largest_move_of_a_slab_atom_Å": 0.11, "wavenumbers_cm-1": "28 90 109 116 152 171 226 263 311 569 581 695 712 746 799 800 872 976 980 1027 1076 1102 1239 1260 1321 1449 3052 3053 3095 3113"}}, "doubts": ["Some of these results are doubtful; see the notes after them."], "notes_on_the_results": {"doubts": ["Co(cyclo[CCHCHCHCH])* has a moment, but r²SCAN+rVV10 would make the whole slab a magnet. So that method ran without spin, and its energy includes rev-vdW-DF2's change with spin, of -0.00 eV.", "Co* has a moment, but r²SCAN+rVV10 would make the whole slab a magnet. So that method ran without spin, and its energy includes rev-vdW-DF2's change with spin, of -0.68 eV.", "Co* has a moment in RPBE that differs from rev-vdW-DF2's by over 2 μB, so that energy may include the slab's own magnetism.", "Co* had the program's warning on its electronic state: unconfirmed state.", "On a rigid slab the saddle has no imaginary mode, so its lowest one is left out of the rates.", "The top has a moment, but r²SCAN+rVV10 would make the whole slab a magnet. So that method ran without spin, and its energy includes rev-vdW-DF2's change with spin, of -0.79 eV."]}, "run_times": ["a search for a fragment's poses with the learned potential PET-MAD (74 atoms): 646 s on 16 vCPUs (AMD EPYC).", "a search for a step's saddles with the learned potential PET-MAD (74 atoms): 1,428 s on 16 vCPUs (AMD EPYC).", "rev-vdW-DF2 search for a saddle and its ends in our DFT code, with the learned potential PET-MAD choosing the steps, 2 runs (74 atoms): 856 to 1,691 s each on 16 vCPUs (AMD EPYC).", "rev-vdW-DF2 relaxation of a slab in our DFT code (64 atoms): 17 s on 16 vCPUs (AMD EPYC).", "rev-vdW-DF2 single point on a slab in our DFT code, with a search for lower electronic states, 4 runs (64 to 74 atoms): 11 to 919 s each on 16 vCPUs (AMD EPYC).", "r²SCAN+rVV10 single point on a slab in our DFT code, with a search for lower electronic states, 2 runs (64 to 74 atoms): 66 to 166 s each on 16 vCPUs (AMD EPYC).", "optB88-vdW single point on a slab in our DFT code, with a search for lower electronic states, 2 runs (64 to 74 atoms): 23 to 315 s each on 16 vCPUs (AMD EPYC).", "RPBE single point on a slab in our DFT code, with a search for lower electronic states, 2 runs (64 to 74 atoms): 18 to 415 s each on 16 vCPUs (AMD EPYC).", "searches for saddles and their ends with a learned potential, and not DFT (74 atoms): 15 s on one shared H100.", "rev-vdW-DF2 force constants of an adsorbate by finite differences in our DFT code, 2 runs (74 atoms): 562 to 632 s each on 16 vCPUs (AMD EPYC)."]}